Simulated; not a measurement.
{"what": "The passage of one Ni atom through monolayer 1H-MoSe₂ with O in place of one Se of the upper face.", "series": ["Metals through monolayer 1H-MoSe₂ with O in place of one Se of the upper face (the metal changes)", "Ni through openings in monolayer 1H-MoSe₂ (the opening changes)", "Ni through sheets with O in place of one chalcogen of the upper face (the sheet changes)"], "method": "Plane-wave PAW DFT in our DFT code, with a smooth cutoff about 540 eV, Gaussian smearing of 0.01 eV, a dipole correction and a search for lower electronic states at each minimum and top. Structures, and every value that names no other method, are from r²SCAN+rVV10 on Γ alone, at its own lattice constant. The values of HSE06+rVV10, rev-vdW-DF2, RPBE are single points at those structures, and not their own minima or saddles. HSE06's rVV10 has our DFT code's own fitted damping. RPBE has no dispersion. Each value under energies includes the change that r²SCAN+rVV10 gave on a Γ-centred 3×3 k-mesh. The periodic cell is neutral, with one guest, and the sheet free-standing, with no substrate, metal film or field. Energies are static, with no zero-point or thermal terms, and with collinear spin and no spin–orbit coupling.", "search": "The learned potential PET-MAD-S 1.6 proposed the structures: it dropped the atom on up to ten spots of each face (or of one, where they're alike) and put it at 16 random places in the sheet, all within 2.5 Å of the defect's middle, and relaxed 14 ways through, of which 1 had its minima relaxed in DFT. The minima and tops given here were then relaxed in r²SCAN+rVV10, with every atom free and the cell fixed, the tops by a climbing elastic band. The atom was also dropped into the widest channel in r²SCAN+rVV10 itself. The path is the lowest over all those hops, which may be joined through copies by symmetry. Hops that looked far lower than the highest weren't climbed. No path was tried on which the atom stays behind in place of one of the sheet's, so a lower route may exist.", "lab_check": "The barriers are unchecked, as we found no measured one for a metal's passage through a known opening. Against related measurements, mostly on supported sheets or bulk crystals, r²SCAN+rVV10 missed two of our marks. Taking a top under the free atom's energy plus 0.3 eV as passable, it gave 4 of 5 reported outcomes (3 of them inferred with DFT's help), but not the only one that was blocked, Au at bilayer silica. For K on graphene it gave a binding 46% (0.46 eV) stronger, and a height just over 7% lower, than those on graphite, against marks of 25% and 7%. It met our marks on 6 bond lengths in graphene's holes (1.2% off on average; 4 are EXAFS fits of N-doped carbon powders) and on adatoms' sites and magnetism (5 of 6 right, but not Co's site).", "known_errors": "The search can miss a lower path or minimum. A second one, with other random starts and twice the effort, moved 5 of 58 random cases' barriers by over 0.1 eV: one down by 0.4 eV (53%), and four up by 8 to 14%. Another learned potential led DFT to a barrier over 0.1 eV lower in 2 of 27 (by 4 to 5%), and to such a deeper minimum in 1 of 28 (by 7% of its binding). Cells about twice as large moved 10 barriers by 0.05 eV on average (1.5% of their mean, but 45% of the smallest), and their binding energies by up to 7%, though the cases that depend most on the k-mesh weren't among them. In 4 cases VASP, on the same structures, differed by up to 0.02 eV in the barrier (at most 8%) and up to 0.13 eV in the binding energy (29% of that one).", "definitions": "A minimum counts if the guest has pulled none of the sheet's atoms from its place and lies within 3.3 Å of the defect's axis, or else only where no other was found. A landing is the lowest such one that an atom dropped from that side relaxed into, which can lie within the sheet, or at which the proposed paths stopped at over 2.2 Å from the middle on that side, if the way from there has the same top. A barrier is the path's top over that landing, so it leaves out the energy to get away again afterwards. The binding energy is the free atom's and the empty sheet's, less that of the deepest minimum that counts, which needn't lie on the path. A height is over the sheet's middle plane, as that lies about the atom. The solid metal is fcc Ni.", "empty_sheet": {"cell": "Mo27Se53O1", "unstrained_lattice_constant_A": 3.304, "faces_are_alike": false, "widest_straight_channel_radius_to_the_nuclei_A": 1.83, "cell_moment_muB": {"r²SCAN+rVV10": 0.0, "HSE06+rVV10": 0.0, "rev-vdW-DF2": 0.0, "RPBE": 0.0}, "highest_filled_and_lowest_empty_level_from_the_upper_vacuum_eV": {"r²SCAN+rVV10": [-5.63, -4.09], "HSE06+rVV10": [-5.86, -3.95]}, "about": "This is the lowest form that was found from starts near the plain cut. One whose atoms have hopped to other sites could be lower.", "largest_move_as_the_opening_relaxed_A": 0.25}, "free_atom_moment_muB": {"r²SCAN+rVV10": 2.0, "HSE06+rVV10": 2.0, "rev-vdW-DF2": 2.0, "RPBE": 2.0}, "outcome": "A trap lies on the path, out of which the atom has to climb about 1.2 eV in r²SCAN+rVV10, more than the barrier from above.", "energies": {"barrier_from_above_eV": {"r²SCAN+rVV10": 0.95, "HSE06+rVV10": 0.99, "rev-vdW-DF2": 0.92, "RPBE": 0.93}, "barrier_from_below_eV": {"r²SCAN+rVV10": 1.28, "HSE06+rVV10": 1.34, "rev-vdW-DF2": 1.24, "RPBE": 1.32}, "binding_energy_eV": {"r²SCAN+rVV10": 2.85, "HSE06+rVV10": 1.97, "rev-vdW-DF2": 3.01, "RPBE": 2.28}, "top_over_the_free_atom_eV": {"r²SCAN+rVV10": -1.57, "HSE06+rVV10": -0.62, "rev-vdW-DF2": -1.78, "RPBE": -0.96}, "deepest_minimum_over_the_solid_metal_eV": {"r²SCAN+rVV10": 2.0}, "top_over_the_solid_metal_eV": {"r²SCAN+rVV10": 3.27}, "deepest_minimum_over_an_adatom_on_the_perfect_sheet_eV": {"r²SCAN+rVV10": -0.01, "HSE06+rVV10": 0.01, "rev-vdW-DF2": 0.0, "RPBE": -0.02}, "top_over_an_adatom_on_the_perfect_sheet_eV": {"r²SCAN+rVV10": 1.27, "HSE06+rVV10": 1.35, "rev-vdW-DF2": 1.23, "RPBE": 1.3}}, "agreement": {"barrier_from_above": "The 4 functionals span 0.07 eV (7% of r²SCAN+rVV10's value), and agree on the sign.", "binding_energy": "The 4 functionals span 1.04 eV (36% of r²SCAN+rVV10's value), and agree on the sign.", "top_over_the_free_atom": "The 4 functionals span 1.16 eV (74% of r²SCAN+rVV10's value), and agree on the sign."}, "landing_from_above": {"height_A": 2.36, "nearest_neighbours_A": {"O": [1.97], "Se": [2.24, 2.24], "Mo": [2.4]}, "guest_hirshfeld_moment_muB": 0.0, "guest_bader_charge_e": 0.4, "largest_move_of_a_sheet_atom_A": 0.14, "cell_moment_muB": {"r²SCAN+rVV10": 0.0, "HSE06+rVV10": 0.0, "rev-vdW-DF2": 0.0, "RPBE": 0.0}, "highest_filled_and_lowest_empty_level_from_the_upper_vacuum_eV": {"r²SCAN+rVV10": [-5.07, -3.96], "HSE06+rVV10": [-5.48, -3.84]}}, "landing_from_below": {"height_A": -2.59, "nearest_neighbours_A": {"Se": [2.21, 2.21, 2.21], "Mo": [2.58]}, "guest_hirshfeld_moment_muB": 0.0, "guest_bader_charge_e": 0.25, "largest_move_of_a_sheet_atom_A": 0.16, "cell_moment_muB": {"r²SCAN+rVV10": 0.0, "HSE06+rVV10": 0.0, "rev-vdW-DF2": 0.0, "RPBE": 0.0}, "highest_filled_and_lowest_empty_level_from_the_upper_vacuum_eV": {"r²SCAN+rVV10": [-5.45, -4.08], "HSE06+rVV10": [-5.8, -3.95]}}, "top_of_the_path": {"height_A": -1.79, "nearest_neighbours_A": {"Se": [2.16, 2.16], "Mo": [2.18]}, "guest_hirshfeld_moment_muB": 0.0, "guest_bader_charge_e": 0.06, "sheet_bonds_opened": ["Mo–Se from 2.52 to 3.17 Å", "Mo–Se from 2.52 to 3.17 Å"], "largest_move_of_a_sheet_atom_A": 0.62, "cell_moment_muB": {"r²SCAN+rVV10": 0.0, "HSE06+rVV10": 0.0, "rev-vdW-DF2": 0.0, "RPBE": 0.0}, "highest_filled_and_lowest_empty_level_from_the_upper_vacuum_eV": {"r²SCAN+rVV10": [-5.26, -4.32], "HSE06+rVV10": [-5.63, -4.07]}, "energy_of_bending_the_sheet_alone_eV": 2.55}, "path": {"about": "From above to below, in r²SCAN+rVV10, without the finer mesh. Energies count from the landing from above, and the images' include the smearing's entropy.", "steps": [{"minimum_eV": 0.0, "height_A": 2.36, "nearest_neighbours_A": {"O": [1.97], "Se": [2.24, 2.24], "Mo": [2.4]}}, {"hop": "climbed", "top_eV": 0.77, "images_height_A": [2.36, 2.51, 2.74, 2.74, 2.43, 1.9, 1.36, 0.84], "images_eV": [0.0, 0.19, 0.52, 0.77, 0.31, 0.02, 0.03, -0.24], "images_cell_moment_muB": [0, 0, 0, 0, 0, 0, 0, 0]}, {"minimum_eV": -0.24, "height_A": 0.84, "nearest_neighbours_A": {"Se": [2.25, 2.25, 2.3], "Mo": [2.31, 2.31, 2.33]}}, {"hop": "climbed", "top_eV": 0.88, "images_height_A": [0.84, 0.6, -0.02, -0.62, -0.84], "images_eV": [-0.24, -0.03, 0.88, 0.17, 0.01], "images_cell_moment_muB": [0, 0, 0, 0, 0]}, {"minimum_eV": 0.01, "height_A": -0.84, "nearest_neighbours_A": {"Se": [2.27, 2.27, 2.27], "Mo": [2.29, 2.3, 2.32]}}, {"hop": "climbed", "top_eV": 0.93, "images_height_A": [-0.84, -1.25, -1.54, -1.79, -2.27, -2.59], "images_eV": [0.01, 0.21, 0.6, 0.93, 0.24, -0.33], "images_cell_moment_muB": [0, 0, 0, 0, 0, 0]}, {"minimum_eV": -0.33, "height_A": -2.59, "nearest_neighbours_A": {"Se": [2.21, 2.21, 2.21], "Mo": [2.58]}}], "crosses_this_far_from_the_axis_A": 3.7}, "structures": {"about": "Cartesian positions in Å, from r²SCAN+rVV10, of the guest and of 24 of the sheet's atoms about its way.", "cell": [[14.866, 8.583, 0.0], [-14.866, 8.583, 0.0], [0.0, 0.0, 17.0]], "empty": ["Mo 3.28 -1.89 -0.03", "Mo 1.55 0.89 -0.09", "Se 3.20 0.01 1.62", "Se 3.30 0.01 -1.68", "Mo -1.55 0.89 -0.10", "O 0.00 0.00 0.93", "Se 0.00 0.00 -1.90", "Se -1.61 2.77 1.62", "Se -1.66 2.85 -1.68", "Se 1.61 2.77 1.62", "Se 1.66 2.85 -1.68", "Mo -1.63 -4.75 0.00", "Se 0.00 -5.70 1.67", "Se 0.00 -5.73 -1.65", "Mo -3.28 -1.90 -0.03", "Se -1.59 -2.78 1.62", "Se -1.64 -2.86 -1.68", "Mo 1.63 -4.75 0.00", "Mo 0.00 -1.78 -0.10", "Se 1.59 -2.78 1.62", "Se 1.64 -2.86 -1.68", "Se -4.92 -2.84 1.66", "Se -3.20 0.01 1.62", "Se -3.30 0.01 -1.68"], "landing_from_above": ["Ni 0.00 -1.46 2.28", "Mo 3.29 -1.89 -0.02", "Mo 1.56 0.92 -0.09", "Se 3.21 0.02 1.62", "Se 3.30 0.01 -1.68", "Mo -1.56 0.92 -0.09", "O 0.00 0.03 1.00", "Se 0.00 0.00 -1.87", "Se -1.61 2.79 1.62", "Se -1.66 2.86 -1.69", "Se 1.61 2.79 1.62", "Se 1.66 2.86 -1.69", "Mo -1.63 -4.76 0.02", "Se 0.00 -5.72 1.69", "Se 0.00 -5.73 -1.63", "Mo -3.29 -1.89 -0.02", "Se -1.68 -2.82 1.71", "Se -1.64 -2.87 -1.67", "Mo 1.63 -4.76 0.02", "Mo 0.00 -1.79 -0.10", "Se 1.68 -2.82 1.71", "Se 1.64 -2.87 -1.67", "Se -4.94 -2.84 1.66", "Se -3.21 0.02 1.62", "Se -3.30 0.01 -1.68"], "landing_from_below": ["Ni 0.00 -1.96 -2.74", "Mo 3.30 -1.88 -0.05", "Mo 1.56 0.90 -0.11", "Se 3.20 0.01 1.61", "Se 3.31 0.03 -1.70", "Mo -1.56 0.90 -0.11", "O 0.00 -0.02 0.87", "Se 0.00 0.12 -2.00", "Se -1.61 2.76 1.62", "Se -1.67 2.87 -1.68", "Se 1.61 2.76 1.62", "Se 1.67 2.87 -1.68", "Mo -1.63 -4.77 -0.01", "Se 0.00 -5.70 1.67", "Se 0.00 -5.75 -1.66", "Mo -3.30 -1.88 -0.05", "Se -1.57 -2.76 1.56", "Se -1.74 -2.92 -1.77", "Mo 1.63 -4.77 -0.01", "Mo 0.00 -1.78 -0.16", "Se 1.58 -2.76 1.56", "Se 1.74 -2.92 -1.77", "Se -4.91 -2.84 1.66", "Se -3.20 0.01 1.61", "Se -3.31 0.03 -1.70"], "top_of_the_path": ["Ni 0.00 -2.78 -1.96", "Mo 3.35 -1.89 -0.06", "Mo 1.55 0.92 -0.10", "Se 3.19 -0.01 1.62", "Se 3.33 0.05 -1.68", "Mo -1.55 0.92 -0.10", "O 0.00 0.07 0.95", "Se 0.00 0.02 -1.91", "Se -1.60 2.77 1.64", "Se -1.67 2.88 -1.68", "Se 1.60 2.77 1.64", "Se 1.67 2.88 -1.68", "Mo -1.70 -4.76 -0.14", "Se 0.00 -5.64 1.53", "Se 0.00 -5.74 -1.75", "Mo -3.35 -1.89 -0.06", "Se -1.61 -2.80 1.52", "Se -2.15 -3.00 -2.00", "Mo 1.70 -4.76 -0.14", "Mo 0.00 -1.72 -0.06", "Se 1.61 -2.80 1.52", "Se 2.14 -3.00 -2.00", "Se -4.93 -2.84 1.68", "Se -3.19 -0.01 1.62", "Se -3.33 0.05 -1.68"]}, "notes_on_the_results": {"doubts": ["The path crosses the sheet about 3.7 Å from the defect's middle, and so beside the opening."]}, "run_times": ["relaxation with r²SCAN+rVV10 in our DFT code (3 atoms): 7 s on 8 vCPUs (AMD EPYC).", "starting structures, relaxed by the learned potential PET-MAD-S 1.6 (81 atoms): 52 s on 4 vCPUs (AMD EPYC).", "r²SCAN+rVV10 relaxations in our DFT code, with searches for lower electronic states, 14 runs (81 to 82 atoms): 172 to 726 s each on 16 vCPUs (AMD EPYC).", "a search for resting places and paths, by the learned potential PET-MAD-S 1.6 (82 atoms): 2,574 s on 8 vCPUs (AMD EPYC).", "r²SCAN+rVV10 climbing elastic band in our DFT code, with a search for lower electronic states at its top, 3 runs (82 atoms): 706 to 836 s each on 16 vCPUs (AMD EPYC).", "single points in our DFT code, with searches for lower electronic states, by r²SCAN+rVV10, rev-vdW-DF2, RPBE, 5 runs (1 to 82 atoms): 159 to 2,173 s each on 16 vCPUs (AMD EPYC, Intel Xeon).", "HSE06+rVV10 single point in our DFT code, started from r²SCAN+rVV10's, with searches for lower electronic states, 5 runs (1 to 82 atoms): 26 to 80 s each on one H200.", "single points in our DFT code, with searches for lower electronic states, by r²SCAN+rVV10 (81 atoms): 292 s on 16 vCPUs (AMD EPYC).", "r²SCAN+rVV10 relaxation of the solid metal in our DFT code (1 atoms): 16 s on 8 vCPUs (AMD EPYC)."]}